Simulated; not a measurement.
{"formula": "Cs4AgCd3F12", "space_group": "I4/mmm", "property": "magnetic ordering temperature, exchange couplings and magnons", "method": {"name": "r²SCAN fit to collinear orders' energies, with a classical Monte Carlo", "program": "The DFT code and UppASD 6.0.2", "known_error": "Our tests had too few crystals with such spins to give its error."}, "notes": ["These values belong to the calculated collinear order, which may well not be the real one, and another order would have others.", "The couplings are from the energies of collinear orders, with the relaxed crystal held. 14 runs were made, in cells of up to 80 atoms. The k-meshes have 15 to 30 points.", "The model leaves out anisotropy, which can hold a collinear order against a small gain.", "The Curie–Weiss temperature is much rougher than an ordering temperature, and can have the wrong sign where couplings compete.", "A coupling's neighbours are the number of such pairs that an atom of its first site has, on average.", "With the same couplings, quantum spins S would have mean-field and Curie–Weiss temperatures (S + 1)/S times as large as these classical ones.", "The remaining notes are on the crystal's structure and ground state.", "r²SCAN can choose the wrong magnetic order, or give one to a crystal that really has none."], "caution": "Some of these results are doubtful; see the notes after them.", "structure": {"cell": {"a": 9.009, "c": 8.829}, "sites": [["Cs", "8f", 0.25, 0.25, 0.25], ["Ag", "2a", 0, 0, 0], ["Cd", "2b", 0, 0, 0.5], ["Cd", "4c", 0, 0.5, 0], ["F", "4d", 0, 0.5, 0.25], ["F", "4e", 0, 0, 0.2381], ["F", "8i", 0.2561, 0, 0], ["F", "8j", 0.2544, 0.5, 0]], "relaxed_in": "r²SCAN", "starting_structure": "a calculated one from the Alexandria database"}, "values": {"neel_temperature_K": null, "mean_field_temperature_K": null, "curie_weiss_temperature_K": -10, "model_keeps_the_order": false, "magnon_bandwidth_meV": null, "mean_spins_with_what_they_induce_μB": {"Ag": 1.0}, "chief_couplings": [{"pair": "Ag–Ag", "distance_Å": 7.75, "neighbours": 4, "spins": "opposed", "J_meV": -0.01}, {"pair": "Ag–Ag", "distance_Å": 8.83, "neighbours": 2, "spins": "opposed", "J_meV": -1.19}, {"pair": "Ag–Ag", "distance_Å": 9.01, "neighbours": 2, "spins": "opposed", "J_meV": -0.06}, {"pair": "Ag–Ag", "distance_Å": 9.01, "neighbours": 2, "spins": "parallel", "J_meV": -0.05}]}, "ground_state": {"method": "r²SCAN", "program": "dft", "energy_above_hull_meV_per_atom": 19, "magnetic_order": "antiferromagnetic"}, "notes_on_the_results": {"notes": ["They are fitted to E = −Σ J e·e over pairs of unit vectors, so a positive J favours parallel spins. There are 5 couplings, out to 9.0 Å, which take in those of longer bonds. Of the couplings, 1 is too small to tell from none, and taken as none. The fit misses the energies by 0.01 meV per spin, where those energies span 2.5 meV per spin. Divalent silver is like divalent copper, for which KCuF₃ came out over four times too warm, and it has hardly been tested here.", "All of one atom's couplings add up to: Ag +2.41 meV. In such a sum each counts as positive where it favours this order. In the model, parallel spins lie 2.5 meV per spin above this order, with the structure held.", "Cooled in UppASD, the model ends in a spiral or canted state, 0.09 meV per spin below this order. That gain is 7.1% of the cooled state's energy. In that state the Ag–Ag pairs at 7.75 Å that are opposed in this order have a mean cosine of 0.00, and the Ag–Ag pairs at 9.01 Å that are parallel in this order have a mean cosine of −1.00.", "In a classical Monte Carlo (UppASD) the cooled state orders at 3.7 K, against 10 K in mean field. Since that state isn't the collinear order that was calculated, neither of its temperatures is given as a value. The order's stiffness depends on distant couplings, which stand in for all longer ones, so the Monte Carlo's figure is rough.", "The remaining notes are on the crystal's structure and ground state.", "The crystal's relaxation began in space group Im-3m with 20 atoms in the primitive cell, and didn't keep that symmetry.", "Without a U, the gap in r²SCAN of a compound with moments on an open d shell can be several times too narrow."]}, "run_times": {"this_property": ["r²SCAN single point, 14 runs (spin-polarised): from 22 s (40 atoms, 30 k-points) to 1.9 min (80 atoms, 16 k-points) on 16 vCPUs, summing to 14 min.", "UppASD, classical Heisenberg Monte Carlo temperature scan with the model's ground state (2 spins and 10 couplings per cell, supercells of some thousands of spins): 37 s on 16 vCPUs (AMD EPYC).", "Together these used 3.8 vCPU-hours."]}}